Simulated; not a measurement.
{"formula": "OsBe3", "space_group": "I4/mmm", "property": "Bader charges", "method": {"name": "r²SCAN, with Bader's analysis of the density", "program": "our DFT code", "known_error": "In our tests on over 100 crystals, our DFT code's and VASP's mean charges of an element differed by 0.01 e in the median, and by about 0.3 e at most, in perchlorates, where our DFT code's match a calculation with all the electrons."}, "notes": ["Sites are numbered by element in the order of the structure's list, and are given only where an element's atoms differ by 0.05 e or more.", "A Bader charge is not an oxidation state: in a salt it's usually smaller, and in an alloy it also counts how the atoms share the space.", "Our own script averages the atoms' charges, and gives any maximum of the density on a bond between two like atoms of a non-metal or metalloid to those atoms.", "The values leave out spin–orbit coupling.", "The remaining notes are on the crystal's structure and ground state.", "In an intermetallic compound, boride, carbide or silicide of a transition metal, the gap in r²SCAN can be too wide as well as too narrow."], "structure": {"cell": {"a": 3.175, "c": 7.505}, "sites": [["Os", "2a", 0, 0, 0], ["Be", "2b", 0, 0, 0.5], ["Be", "4d", 0, 0.5, 0.25]], "relaxed_in": "r²SCAN", "starting_structure": "a calculated one, made by putting other elements into a structure from the Materials Project or the Crystallography Open Database and relaxing it with the learned potential PET-OMat"}, "values": {"mean_charges_e": {"Os": -4.67, "Be": 1.56}, "charges_of_unlike_sites_e": {"Be1": 1.61, "Be2": 1.53}, "mean_basin_volumes_Å3": {"Os": 31.7, "Be": 2.1}}, "ground_state": {"method": "r²SCAN", "program": "our DFT code", "energy_above_hull_meV_per_atom": 8, "magnetic_order": "none"}, "notes_on_the_results": {"notes": ["The remaining notes are on the crystal's structure and ground state.", "The crystal lies 8 meV per atom above another structure of this formula, one from our own calculations in space group Pmmn."]}, "run_times": {"this_property": ["Our DFT code, r²SCAN single point with Bader charges (4 atoms, 972 k-points): 11 s on 4 vCPUs (Intel Xeon)."]}}